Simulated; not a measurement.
{"formula": "C6H2F4", "space_group": "P2_1/c", "property": "spin–orbit splittings at the band edges", "method": {"name": "r²SCAN with spin–orbit coupling", "program": "dft", "known_error": "In our tests on 11 semiconductors with no atom heavier than tellurium, r²SCAN's split-off energies were typically 5% under the measured ones (in Carrier and Wei, arXiv:cond-mat/0403409), while its gaps are usually too narrow, and its spin splittings have had only one test against measurement (Sakano et al., arXiv:1205.3005)."}, "notes": ["The bands, and so the gap, were made self-consistent with spin–orbit coupling, with no atom moved.", "The crystal has an inversion, which with time reversal keeps every level twofold, so no band's spins are split.", "Coordinates of k are in the reciprocal axes of the conventional cell.", "The remaining notes are on the crystal's structure and ground state.", "In a crystal of molecules, the gap in r²SCAN+rVV10 was typically 35 to 45% narrower than by G₀W₀ in our tests."], "structure": {"cell": {"a": 4.431, "b": 9.899, "c": 6.029, "beta": 106.06}, "sites": [["C", "4e", 0.0967, 0.1317, 0.0095], ["C", "4e", 0.1826, 0.5966, 0.6486], ["C", "4e", 0.2781, 0.0366, 0.1564], ["H", "4e", 0.3229, 0.6714, 0.7624], ["F", "4e", 0.1965, 0.2397, 0.5215], ["F", "4e", 0.4496, 0.575, 0.1963]], "relaxed_in": "r²SCAN+rVV10", "starting_structure": "a measured one from the Crystallography Open Database"}, "values": {"r²SCAN_gap_without_the_coupling_eV": 4.08, "r²SCAN_gap_with_the_coupling_eV": 4.08, "valence_top_at": "zone-boundary point k = (0.5, 0.5, −0.5)", "conduction_bottom_at": "near k = (0.02, 0, 0.33)", "valence_spin_splitting_meV": 0, "valence_spin_splitting_coefficient_α_eV_Å": 0, "conduction_spin_splitting_meV": 0, "conduction_spin_splitting_coefficient_α_eV_Å": 0}, "ground_state": {"method": "r²SCAN+rVV10", "program": "dft", "energy_above_hull_meV_per_atom": 319, "magnetic_order": "none"}, "notes_on_the_results": {"notes": ["Without the coupling, neither edge is a threefold level that lies clear of the other bands, so no split-off energy is given.", "The remaining notes are on the crystal's structure and ground state.", "Its volume ends 8% smaller than in the measured structure from which it began. The calculation leaves out thermal and zero-point expansion."]}, "run_times": {"this_property": ["r²SCAN single point (24 atoms, 40 k-points): 11 s on 4 vCPUs (AMD EPYC).", "r²SCAN single point (24 atoms, 140 k-points): 9 s on 16 vCPUs (AMD EPYC).", "r²SCAN single point with band energies, 2 runs (24 atoms, 40 k-points): 6 s (bands at 36 k-points) and 11 s (bands at 109 k-points) on 16 vCPUs (AMD EPYC).", "r²SCAN single point with band energies (24 atoms, 40 k-points, bands at 15 k-points): 12 s on 4 vCPUs (AMD EPYC).", "r²SCAN+SOC single point with band energies (24 atoms, 40 k-points, with a search for the band edges over many further k-points): 12 s on 16 vCPUs (AMD EPYC).", "Together these used 12 vCPU-minutes."]}}